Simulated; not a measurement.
{"formula": "Ba2FeWO6", "space_group": "R-3m", "property": "vacancy", "of": {"defect": "O vacancy", "site": ["O", "18h", 0.1554, 0.8446, 0.4602], "charge": 0}, "method": {"name": "r²SCAN+U (U = 2.5 eV on Fe and 3 eV on W) supercell, relaxed in a fixed cell", "program": "dft", "known_error": ""}, "notes": ["It is in an antiferromagnetic supercell of 80 atoms that repeats every 11.6 Å.", "With a U, the energy of elemental O has a shift that is fitted to measured formation enthalpies.", "In the compound the chemical potential of O is at most its element's, and wherever it is lower, the vacancy costs less by as much.", "Only the neutral defect was calculated, though in a crystal with a gap a charged one may cost less.", "An element's sites are numbered in the order in which the structure lists them.", "The values leave out spin–orbit coupling.", "The remaining notes are on the crystal's structure and ground state.", "In our tests on oxides, the gap in r²SCAN with a U missed measured ones by 0.5 eV on average, and was about as often too wide as too narrow.", "r²SCAN+U can choose the wrong magnetic order, or give one to a crystal that really has none."], "caution": "Some of these results are doubtful; see the notes after them.", "values": {"formation_energy_with_its_atom_put_in_its_element_eV": 5.34, "element_as": "O₂'s fitted energy", "change_of_net_moment_muB": 0.0}, "structure": {"cell": {"a": 5.86, "c": 28.261}, "sites": [["Ba", "6c", 0, 0, 0.1287], ["Ba", "6c", 0, 0, 0.283], ["Fe", "6c", 0, 0, 0.4063], ["W", "3a", 0, 0, 0], ["W", "3b", 0, 0, 0.5], ["O", "18h", 0.1555, 0.8445, 0.0389], ["O", "18h", 0.1554, 0.8446, 0.4602]], "relaxed_in": "r²SCAN+U (U = 2.5 eV on Fe and 3 eV on W)", "starting_structure": "a calculated one from the Alexandria database"}, "ground_state": {"method": "r²SCAN+U", "program": "dft", "energy_above_hull_meV_per_atom": 41, "magnetic_order": "antiferromagnetic"}, "notes_on_the_results": {"notes": ["Those differ slightly, which adds to the error of any difference between the runs, and can by itself fail a check.", "Of the sites that DFT relaxed, the cheapest is O2.", "Relaxing moves the nearest atoms: 1 W by 0.09 Å outwards; 1 Fe by 0.09 Å inwards.", "The crystal's gap in r²SCAN+U is 1.91 eV, and the vacancy leaves 2.0 electrons in it, about 0.6 eV above the valence band.", "Taken as a simple anion's, the vacancy frees two electrons. A U can hold them on single atoms, so relaxations were started with them on chosen atoms, and with none chosen. In the lowest, they go partly to 1 W at 1.9 Å from the empty site. The moment within that atom's sphere is 0.2 μB, against 0.0 in the crystal. Of the three starts, one ended in that state. The start on 1 Fe at 4.1 Å and 1 Fe at 4.8 Å ended with them on 1 W at 1.9 Å, 1 Fe at 4.1 Å and 1 W at 4.7 Å, 0.46 eV higher, and with a net moment of 2.0 μB in the cell against the lowest's 0.0. The start with none chosen ended with them on 1 W at 1.9 Å and 1 W at 4.6 Å, 0.05 eV higher, and with a net moment of 2.0 μB in the cell against the lowest's 0.0. Other placements may be lower.", "A learned potential (PET-OMat) gave DFT its first guesses, and found no other low minimum by pushing the atoms around this vacancy. Also relaxed: another O2, 0.19 eV higher (its largest move is O's 0.29 Å and its highest filled level lies about 0.7 eV above the valence band); O1, 0.28 eV higher (its largest move is O's 0.48 Å and its highest filled level lies about 0.5 eV above the valence band); another O1, 0.32 eV higher (its largest move is O's 0.37 Å and its highest filled level lies about 0.6 eV above the valence band).", "The remaining notes are on the crystal's structure and ground state.", "The crystal lies 41 meV per atom above another structure of this formula, one from the Materials Project in space group C2/c."]}, "run_times": {"this_property": ["The learned potential PET-OMat, relaxations of a supercell with a vacancy (79 atoms, 4 defect positions): 79 s on 16 vCPUs (Intel Xeon).", "r²SCAN+U single point, 2 runs (79 atoms, 9 k-points, spin-polarised): 15 to 33 min each on 16 vCPUs.", "r²SCAN+U relaxation in a fixed cell, 13 runs (9 k-points, spin-polarised): from 2.6 min (79 atoms, 10 steps) to 22 min (79 atoms, 19 steps) on 16 vCPUs, summing to 1.9 h.", "r²SCAN+U single point, 4 runs (spin-polarised): from 35 s (40 atoms, 32 k-points) to 2.1 min (79 atoms, 16 k-points) on 16 vCPUs, summing to 4.6 min.", "r²SCAN+U single point, 2 runs (79 atoms, 9 k-points, spin-polarised): 3.6 to 5.0 min each on 32 vCPUs (Intel Xeon).", "r²SCAN+U relaxation in a fixed cell, with its SCF unconverged (79 atoms, 9 k-points, spin-polarised): 14 min on 16 vCPUs (Intel Xeon).", "r²SCAN+U relaxation in a fixed cell (79 atoms, 9 k-points, spin-polarised, 12 steps): 1.8 h on 32 vCPUs (Intel Xeon).", "Together these used 109 vCPU-hours.", "Its runs, timed or not, include those on the perfect crystal, but not any shared ones behind its element's energy."]}}